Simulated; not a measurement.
{"formula": "CaTb2Te4", "space_group": "P2/m", "property": "effective masses", "method": {"name": "r²SCAN+rVV10 without spin–orbit coupling or phonons, as the bare bands' conductivity masses, averaged over each edge's carriers at 300 K", "program": "Our DFT code and BoltzTraP2 26.3.1", "known_error": "We have no test with 4f electrons in the core, and in our tests against HSE06 with spin–orbit coupling, r²SCAN's mean masses were 8% off for the electrons of 12 semiconductors and 13% off for the holes of nine, which were mostly too light."}, "notes": ["A carrier's mass is the harmonic mean over directions.", "The distance to the next band is the least at one k-point, among the states within 0.1 eV of the edge.", "Spin–orbit coupling on its heavy atoms can change the masses markedly.", "Real 4f levels, which are left out, can lie within the gap, and then take the place of a band edge.", "The remaining notes are on the crystal's structure and ground state.", "Tb is calculated as trivalent, with its 4f electrons held in the core, so their moment and levels are left out. Its PAW file is pslibrary's, regenerated with an added f projector that was set by agreement with VASP.", "Without spin–orbit coupling, a narrow gap in r²SCAN+rVV10 of a compound of Sb, Te, Hg or Tl can be too wide as well as too narrow.", "With spin–orbit coupling a gap in r²SCAN+rVV10 is usually too narrow, so it needn't be nearer the real one than the gap without.", "The ground state's values with spin–orbit coupling are our DFT code's without it, plus the changes that VASP finds in r²SCAN, since our DFT code can't add it with our PAW files that hold 4f electrons in the core."], "caution": "The crystal's structure or ground state is in some doubt; see the notes after the results.", "values": {"electron_mass_mₑ": 0.36, "electron_masses_by_direction_mₑ": {"along b": 0.23, "along [101]": 0.28, "along [10−1]": 2.4}, "electron_density_of_states_mass_mₑ": 0.55, "effective_density_of_conduction_states_at_300_K_per_cm3": 1e+19, "conduction_bottom_at": "Γ", "distance_to_the_next_conduction_band_eV": 0.11, "hole_mass_mₑ": 0.52, "hole_masses_by_direction_mₑ": {"at 4° from a": 0.42, "along b": 0.45, "at 4° from the normal to the ab plane": 0.91}, "hole_density_of_states_mass_mₑ": 0.8, "effective_density_of_valence_states_at_300_K_per_cm3": 1.8e+19, "valence_top_at": "Γ", "distance_to_the_next_valence_band_eV": 0.0}, "structure": {"cell": {"a": 7.511, "b": 4.389, "c": 7.654, "beta": 108.13}, "sites": [["Ca", "1a", 0, 0, 0], ["Tb", "1f", 0, 0.5, 0.5], ["Tb", "1g", 0.5, 0, 0.5], ["Te", "2m", 0.2475, 0, 0.7415], ["Te", "2n", 0.2597, 0.5, 0.2522]], "relaxed_in": "r²SCAN+rVV10", "starting_structure": "a calculated one, made by putting other elements into a structure from the Materials Project or the Crystallography Open Database and relaxing it with the learned potential PET-OMat"}, "ground_state": {"method": "r²SCAN+rVV10", "program": "our DFT code", "energy_above_hull_meV_per_atom": 14, "magnetic_order_without_4f_moments": "none"}, "notes_on_the_results": {"notes": ["Two bands meet at the valence top, to within 5 meV.", "The remaining notes are on the crystal's structure and ground state.", "Learned potentials relaxed some other structures of this formula and put them higher, and DFT didn't calculate them, so one may still be lower.", "The ground state's band edges weren't searched for again with spin–orbit coupling, so its gap with that may be too wide."]}, "run_times": {"this_property": ["Our DFT code, r²SCAN+rVV10 single point with band energies, 5 runs (7 atoms, 96 k-points): from 6 s (bands at 255 k-points) to 8 s (bands at 277 k-points) on 16 vCPUs (AMD EPYC), summing to 36 s.", "BoltzTraP2, band interpolation and Boltzmann transport (7 atoms, 5 bands, 576 irreducible k-points): 5 s on 4 vCPUs (AMD EPYC).", "Together these used 9.9 vCPU-minutes."]}}